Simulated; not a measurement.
{"formula": "Sc3Cu4", "space_group": "I4/mmm", "property": "Bader charges", "method": {"name": "r²SCAN, with Bader's analysis of an all-electron density by linearised augmented plane waves (LAPW), on the structure that was relaxed by PAW", "program": "The DFT code, after a first analysis in the DFT code", "known_error": "LAPW is used since a first analysis by PAW showed a very flat density between the atoms. There a small change of the density can create, remove or multiply the electrons outside the atoms, and the DFT code warns that even a small error or strain can change an atom's charge by over 1 e. We give no figure for LAPW's own error, and these values are for one functional, one volume and one k-mesh, and for its default basis. A larger basis can still change or remove a faint maximum."}, "notes": ["Sites are numbered by element in the order of the structure's list, and are given only where an element's atoms differ by 0.05 e or more.", "A Bader charge is not an oxidation state: in a salt it's usually smaller, and in an alloy it also counts how the atoms share the space.", "Our own script averages the atoms' charges, and gives any maximum of the density on a bond between two like atoms of a non-metal or metalloid to those atoms.", "Electrons between the atoms, as in an electride, count as an atom's unless the density has a maximum there.", "The remaining notes are on the crystal's structure and ground state.", "r²SCAN can give a metal moments that are too large, or that the real one lacks, and can choose the wrong order."], "caution": "The crystal's structure or ground state is in some doubt; see the notes after the results.", "values": {"mean_charges_e": {"Sc": 1.27, "Cu": -0.91}, "charges_of_unlike_sites_e": {"Sc1": 1.52, "Sc2": 1.14, "Cu1": -1.07, "Cu2": -0.75}, "mean_basin_volumes_Å3": {"Sc": 13.0, "Cu": 18.4}, "electrons_outside_the_atoms_per_formula_unit": 0.17}, "structure": {"cell": {"a": 3.293, "c": 20.99}, "sites": [["Sc", "2a", 0, 0, 0], ["Sc", "4e", 0, 0, 0.302], ["Cu", "4e", 0, 0, 0.1283], ["Cu", "4e", 0, 0, 0.4313]], "relaxed_in": "r²SCAN", "starting_structure": "a calculated one from the Alexandria database"}, "ground_state": {"method": "r²SCAN", "program": "dft", "energy_above_hull_meV_per_atom": 73, "magnetic_order": "antiferromagnetic", "kind_of_order_is_decided_in_this_method": false}, "notes_on_the_results": {"notes": ["The density has maxima away from the nuclei, whose 0.17 electrons per formula unit belong to no atom.", "Those maxima are faint: on the way to a nearby nucleus the density falls by at most 0.91%. The charges of a formula unit's atoms add up to the electrons outside the atoms, and so depend on them too.", "No other run in this record confirms LAPW's figures.", "The LAPW run was spin-polarised, and its cell of 14 atoms ended with an absolute magnetisation of 2.77 μB, for the first analysis's 2.76.", "The remaining notes are on the crystal's structure and ground state.", "The magnetic order is undecided, since the lowest states are too close to rank with confidence."]}, "run_times": {"this_property": ["r²SCAN single point with Bader charges (14 atoms, 576 k-points, spin-polarised): 2.2 min on 16 vCPUs (Intel Xeon).", "r²SCAN all-electron LAPW single point with Bader charges (14 atoms, 576 k-points, spin-polarised): 19 min on 4 vCPUs (Intel Xeon).", "Together these used 1.9 vCPU-hours."]}}